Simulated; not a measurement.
{"material": "amorphous SiO₂/largely crystalline HfO₂ with an oxide layer of 75% In and 25% Mg", "family": "dipole layers between amorphous silica and largely crystalline hafnia", "design": {"dopant": "Mg", "codopant": "In", "share": 75}, "added_cations_1e14_per_cm2": {"In": 5.44, "Mg": 1.81}, "method": "Learned potentials made this structure. NEP89 quenched the two films, and PET-MAD relaxed them, and then, with every mass set to 25 u, melted the middle of the stack at 5000 K, held it at 3200 K for 4.5 ps, cooled it to 1400 K in 9 ps and then to 100 K, and relaxed it. r²SCAN at 500 eV (PAW, Γ point, dipole correction) then relaxed it for up to 12 steps, towards 0.12 eV/Å. Atoms tagged 0 stayed where the potentials put them, and those tagged 2 moved as one body. The undoped stacks' and crystalline oxides' values were calculated beforehand in the DFT code, with the same PAW files. A threshold shift is the vacuum step of a blank, which is the same stack with a layer of HfO₂, less this stack's.", "check_against_measurements": "This method missed its check: for six elements, differences between mean shifts were 0.32 V off, where 0.25 was allowed and predicting no change gives 0.44. That supports a large change's direction, and not its size. The other quantities are unchecked. No measured shift was compared for In.", "limits": "There is no silicon channel, gate metal or fixed charge, and the layer was put at the interface by hand. The potentials have no explicit long-range electrostatics. PET-MAD's energies favour large dipoles more than r²SCAN's do, so it probably exaggerates differences between layers. The slab's free faces can set its gap. The melt's height is fixed by an assumed volume for each oxide, which the added thickness mostly repeats.", "note": "This is one small glass. Its step scatters from glass to glass by 0.6 to 1.2 V, depending on the layer, so only the mean of many is a prediction. A state's shares are as the DFT code divides it among the atoms, and another division would give other shares.", "zero_of_the_shifts": "The blank only adds HfO₂ to HfO₂, which should shift nothing, yet its vacuum step lies 0.26 ± 0.05 V from that of the stack with no layer, for an unknown cause. So the zero of these shifts is unsure by about that much, and those from the blank were mostly more negative than the measured ones.", "threshold_shift_of_all_cells_V": {"mean": -0.276, "standard_error": 0.065, "cells": 128, "mean_from_the_stack_with_no_layer": -0.012}, "r2SCAN": {"vacuum_step_hafnia_less_silica_eV": 0.095, "slab_gap_eV": 2.909, "highest_filled_state_shares": {"O": 0.93, "Si": 0.0, "Hf": 0.06, "In": 0.01, "Mg": 0.0}, "lowest_empty_state_shares": {"O": 0.57, "Si": 0.05, "Hf": 0.03, "In": 0.3, "Mg": 0.04}, "threshold_shift_V": -1.385, "largest_force_left_eV_per_angstrom": 0.815, "dopants": {"In": {"effective_coordination_number": 4.5, "oxygen_bond_angstrom": 2.112, "share_of_its_oxygens_on_Si": 0.44, "share_of_its_oxygens_on_Hf": 0.64}, "Mg": {"effective_coordination_number": 3.94, "oxygen_bond_angstrom": 1.978, "share_of_its_oxygens_on_Si": 0.71, "share_of_its_oxygens_on_Hf": 0.0}}, "Si_O_Si_bridges": 42, "oxygens_on_one_Si": 13, "O_O_bonds": 0}, "structure_from_the_learned_potentials": {"cell_angstrom": [10.5, 10.5, 29.0], "elements": "O O O Si O Si Si Si Si O O O Si O O Si O O Si O Si O O Si O Si O Si O Si O O O O O Si O O Si O Si O O O O O O Si O O O O O O O Si O Si Si Si Si O Si O O O O O Si O O O O Hf O Hf Hf O O O O O O O O O Hf Hf O O O Hf O Hf O O O O Hf O Hf O O O Hf O Hf Hf O O O O Hf Hf Hf O Hf Hf O Hf O O O Hf Hf Hf O O O Hf O Hf O O O O O O O O Hf O O O O In Mg In O In O In O O In O O O O Mg In O O", "tags": "1010011110010111110000110000100011111101010100100001000111101011010101002212212212222111212111222221221121112122122111121111221212211121211112221111111111111111111", "positions_angstrom": [[3.002, 5.432, 10.191], [8.64, 5.703, 7.693], [2.189, 9.76, 9.206], [5.654, 4.928, 6.883], [6.681, 10.021, 8.993], [5.897, 0.943, 9.314], [1.093, 4.066, 12.061], [2.662, 6.408, 11.505], [1.664, 4.844, 9.397], [6.353, 4.644, 8.33], [8.553, 8.902, 7.575], [2.094, 2.796, 12.159], [1.719, 0.686, 8.674], [4.572, 0.652, 10.122], [6.334, 5.992, 11.396], [10.033, 0.514, 13.87], [7.656, 2.081, 13.096], [2.58, 0.142, 12.169], [2.967, 1.622, 6.105], [2.766, 3.223, 5.794], [8.082, 9.222, 9.072], [2.188, 3.916, 8.163], [7.452, 7.742, 9.623], [1.612, 1.296, 11.692], [8.873, 7.211, 5.546], [7.969, 4.474, 8.54], [9.904, 9.843, 5.534], [2.728, 4.519, 6.747], [10.383, 3.866, 13.058], [0.227, 0.651, 6.075], [0.451, 7.987, 6.915], [4.494, 1.259, 5.611], [7.89, 4.66, 12.883], [8.991, 9.364, 10.418], [8.238, 4.593, 10.124], [2.808, 8.347, 9.521], [1.34, 1.435, 10.062], [4.43, 8.777, 19.125], [8.563, 2.838, 6.152], [6.008, 0.571, 12.574], [8.208, 5.837, 6.122], [6.776, 1.924, 10.377], [2.876, 1.287, 7.699], [8.635, 10.211, 13.509], [8.455, 3.114, 7.766], [5.592, 3.574, 6.018], [1.686, 5.528, 12.432], [9.53, 8.482, 6.361], [0.432, 0.506, 7.69], [6.58, 5.996, 6.075], [1.726, 0.815, 5.413], [8.864, 6.766, 11.599], [4.114, 5.325, 7.009], [0.811, 6.047, 8.702], [7.326, 1.817, 5.737], [8.108, 8.13, 11.165], [2.117, 10.079, 18.161], [7.257, 0.532, 13.703], [0.054, 8.871, 15.704], [1.43, 6.865, 7.45], [6.387, 2.096, 11.949], [1.761, 5.754, 6.298], [7.866, 5.452, 11.479], [0.687, 4.157, 10.466], [8.563, 4.352, 5.466], [1.958, 7.689, 10.757], [5.712, 1.647, 7.85], [4.35, 8.325, 10.05], [5.797, 2.002, 6.279], [6.92, 8.625, 12.081], [2.737, 7.598, 8.08], [9.898, 2.016, 5.771], [8.244, 2.958, 21.774], [9.718, 9.957, 23.158], [9.571, 4.495, 18.976], [9.72, 2.957, 23.159], [1.881, 8.207, 22.055], [1.277, 8.228, 16.535], [0.514, 4.705, 23.526], [2.994, 6.457, 21.771], [10.002, 7.536, 14.969], [5.715, 6.459, 21.577], [8.573, 1.208, 23.587], [3.322, 4.707, 23.585], [8.242, 6.46, 21.775], [7.071, 6.665, 17.682], [5.998, 2.886, 19.228], [0.5, 6.17, 16.053], [0.513, 8.208, 23.529], [7.183, 9.897, 17.866], [5.714, 9.957, 21.578], [5.913, 10.008, 19.454], [7.685, 2.697, 17.823], [0.184, 6.355, 19.4], [0.468, 2.956, 21.571], [5.762, 1.207, 23.534], [2.996, 2.957, 21.77], [8.574, 8.209, 23.587], [4.468, 2.956, 23.161], [3.983, 3.112, 19.046], [7.131, 1.208, 22.062], [3.321, 1.208, 23.584], [4.0, 8.438, 16.354], [9.71, 8.389, 19.485], [7.133, 4.708, 22.061], [7.276, 4.005, 15.425], [2.904, 8.086, 18.055], [0.581, 10.003, 19.463], [0.465, 9.956, 21.572], [5.937, 4.513, 17.88], [0.466, 6.458, 21.572], [8.574, 4.71, 23.586], [7.918, 4.679, 17.316], [7.129, 8.209, 22.064], [1.883, 4.706, 22.055], [1.666, 1.27, 19.979], [3.041, 1.426, 18.054], [8.964, 3.543, 14.328], [6.868, 4.695, 20.031], [4.465, 9.957, 23.162], [1.657, 8.092, 19.842], [1.582, 2.972, 17.871], [1.471, 4.7, 19.989], [5.868, 6.304, 19.266], [1.882, 1.208, 22.055], [9.718, 6.458, 23.158], [6.988, 8.105, 19.841], [5.763, 4.707, 23.531], [2.264, 5.831, 15.284], [4.466, 6.456, 23.161], [5.717, 2.956, 21.577], [8.296, 8.211, 18.103], [0.522, 10.022, 14.663], [6.988, 1.229, 20.029], [3.32, 8.207, 23.583], [9.71, 4.56, 15.899], [0.513, 1.208, 23.526], [9.913, 1.076, 18.744], [1.546, 6.202, 17.899], [3.998, 6.332, 18.632], [0.272, 2.914, 19.404], [2.993, 9.958, 21.771], [8.242, 9.958, 21.774], [5.761, 8.207, 23.536], [9.435, 9.494, 16.742], [4.636, 10.21, 15.428], [5.735, 7.361, 12.88], [8.443, 0.916, 17.116], [4.577, 8.994, 13.704], [3.63, 7.188, 14.681], [6.664, 0.443, 15.186], [4.377, 9.839, 11.734], [5.526, 6.319, 14.508], [0.181, 1.066, 12.512], [5.925, 4.484, 13.908], [3.868, 6.862, 12.428], [5.373, 3.225, 12.413], [9.551, 6.613, 17.627], [3.538, 1.211, 16.189], [5.663, 6.915, 9.85], [2.881, 4.643, 18.361], [9.497, 1.645, 14.982], [4.954, 0.998, 18.552]]}, "structure_after_r2SCAN": {"cell_angstrom": [10.5, 10.5, 29.0], "elements": "O O O Si O Si Si Si Si O O O Si O O Si O O Si O Si O O Si O Si O Si O Si O O O O O Si O O Si O Si O O O O O O Si O O O O O O O Si O Si Si Si Si O Si O O O O O Si O O O O Hf O Hf Hf O O O O O O O O O Hf Hf O O O Hf O Hf O O O O Hf O Hf O O O Hf O Hf Hf O O O O Hf Hf Hf O Hf Hf O Hf O O O Hf Hf Hf O O O Hf O Hf O O O O O O O O Hf O O O O In Mg In O In O In O O In O O O O Mg In O O", "tags": "1010011110010111110000110000100011111101010100100001000111101011010101002212212212222111212111222221221121112122122111121111221212211121211112221111111111111111111", "positions_angstrom": [[3.047, 5.42, 10.102], [8.64, 5.703, 7.693], [2.21, 9.772, 9.224], [5.654, 4.928, 6.883], [6.681, 10.021, 8.993], [5.921, 0.954, 9.297], [1.319, 4.166, 12.147], [2.854, 6.408, 11.419], [1.664, 4.845, 9.4], [6.353, 4.644, 8.33], [8.553, 8.902, 7.575], [2.343, 2.91, 12.048], [1.719, 0.686, 8.674], [4.578, 0.686, 10.076], [6.616, 5.941, 11.467], [10.455, 0.139, 13.676], [8.01, 1.552, 12.866], [2.638, 0.186, 12.084], [2.967, 1.622, 6.105], [2.766, 3.223, 5.794], [8.082, 9.222, 9.072], [2.188, 3.916, 8.163], [7.481, 7.758, 9.725], [1.788, 1.424, 11.634], [8.873, 7.211, 5.546], [7.969, 4.474, 8.54], [9.904, 9.843, 5.534], [2.728, 4.519, 6.747], [10.821, 4.046, 13.39], [0.227, 0.651, 6.075], [0.451, 7.987, 6.915], [4.494, 1.259, 5.611], [8.236, 4.3, 12.688], [9.1, 9.34, 10.345], [8.369, 4.54, 10.064], [2.908, 8.376, 9.479], [1.368, 1.508, 10.027], [4.96, 7.778, 18.748], [8.563, 2.838, 6.152], [6.289, 0.25, 12.192], [8.208, 5.837, 6.122], [6.908, 1.897, 10.256], [2.876, 1.287, 7.699], [9.212, 9.817, 13.036], [8.455, 3.114, 7.766], [5.592, 3.574, 6.018], [1.866, 5.662, 12.437], [9.53, 8.482, 6.361], [0.432, 0.506, 7.69], [6.58, 5.996, 6.075], [1.726, 0.815, 5.413], [9.111, 6.674, 11.517], [4.114, 5.325, 7.009], [0.811, 6.047, 8.702], [7.326, 1.817, 5.737], [8.356, 8.065, 11.176], [2.456, 9.336, 17.57], [7.623, -0.224, 13.165], [0.58, 8.206, 15.168], [1.43, 6.865, 7.45], [6.68, 1.858, 11.877], [1.761, 5.754, 6.298], [8.124, 5.341, 11.468], [0.737, 4.25, 10.588], [8.563, 4.352, 5.466], [2.154, 7.738, 10.789], [5.712, 1.647, 7.85], [4.469, 8.317, 9.935], [5.797, 2.002, 6.279], [7.309, 8.55, 12.299], [2.737, 7.598, 8.08], [9.898, 2.016, 5.771], [8.684, 2.265, 21.169], [10.158, 9.264, 22.553], [9.963, 3.835, 18.604], [10.159, 2.264, 22.553], [2.32, 7.514, 21.45], [1.989, 7.472, 15.634], [0.954, 4.012, 22.921], [3.433, 5.764, 21.166], [10.368, 6.887, 14.511], [6.154, 5.766, 20.972], [9.012, 0.516, 22.982], [3.761, 4.014, 22.98], [8.682, 5.768, 21.17], [7.426, 5.995, 17.205], [6.285, 2.23, 18.67], [0.81, 5.39, 15.483], [0.953, 7.515, 22.924], [7.63, 9.197, 17.28], [6.153, 9.265, 20.972], [6.33, 9.271, 18.865], [7.939, 2.019, 17.367], [0.596, 5.629, 18.874], [0.907, 2.264, 20.965], [6.202, 0.514, 22.929], [3.436, 2.265, 21.165], [9.013, 7.517, 22.982], [4.907, 2.263, 22.556], [4.297, 2.375, 18.36], [7.571, 0.516, 21.457], [3.76, 0.515, 22.979], [4.536, 7.92, 16.059], [10.141, 7.656, 18.976], [7.572, 4.015, 21.456], [7.663, 3.526, 15.142], [3.329, 7.372, 17.628], [0.924, 9.317, 18.87], [0.904, 9.263, 20.966], [6.161, 3.872, 17.384], [0.905, 5.765, 20.967], [9.014, 4.017, 22.981], [8.314, 4.048, 17.138], [7.569, 7.516, 21.459], [2.323, 4.013, 21.45], [2.068, 0.58, 19.373], [3.334, 0.735, 17.457], [9.27, 2.988, 14.097], [7.351, 4.053, 19.352], [4.904, 9.264, 22.556], [2.095, 7.429, 19.309], [1.887, 2.271, 17.233], [1.953, 3.992, 19.348], [6.124, 5.712, 18.702], [2.321, 0.515, 21.45], [10.158, 5.765, 22.553], [7.46, 7.458, 19.291], [6.202, 4.014, 22.926], [2.769, 4.862, 15.109], [4.905, 5.763, 22.556], [6.157, 2.264, 20.972], [8.741, 7.504, 17.577], [0.932, 9.488, 14.206], [7.288, 0.513, 19.422], [3.76, 7.514, 22.978], [10.025, 3.778, 15.778], [0.953, 0.515, 22.921], [10.257, 0.433, 18.295], [1.842, 5.613, 17.344], [4.303, 5.564, 17.925], [0.715, 2.253, 18.863], [3.432, 9.265, 21.166], [8.682, 9.266, 21.169], [6.201, 7.514, 22.931], [10.125, 8.784, 16.402], [5.097, 9.73, 15.222], [5.95, 7.282, 12.898], [8.852, 0.276, 16.668], [4.691, 8.758, 13.405], [3.768, 6.619, 14.543], [7.14, -0.371, 14.698], [4.381, 9.835, 11.662], [5.8, 6.088, 14.401], [0.422, 1.267, 12.585], [6.252, 4.266, 13.855], [4.186, 6.588, 12.239], [5.672, 2.909, 12.486], [9.919, 5.897, 17.095], [3.854, 0.75, 15.596], [5.731, 6.804, 9.97], [3.236, 3.921, 17.419], [9.826, 1.079, 14.882], [5.246, 0.109, 17.852]]}, "run_times": ["melt and quench of 2 cells with the learned potential PET-MAD, 64 runs (163 atoms): 2,043 to 5,865 s each on 4 vCPUs (AMD EPYC, Intel Xeon).", "r²SCAN relaxation, 128 runs (163 atoms): 87 to 713 s each on 16 vCPUs (AMD EPYC, Intel Xeon).", "HSE06 single point, 4 runs (163 atoms): 634 to 851 s each on 16 vCPUs (AMD EPYC, Intel Xeon)."]}